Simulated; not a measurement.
{"formula": "SrMgZn2F8", "space_group": "Cmmm", "property": "electronic permittivity and Born charges", "method": {"name": "HSE06 perturbation theory, with the ions held, on the structure from r²SCAN", "program": "dft", "known_error": "In our tests of HSE06 on 19 crystals without moments, the electronic permittivity was typically 2% from the measured one, and at worst 35% too low."}, "notes": ["The indices and the reflectance, at normal incidence, hold well below the gap and above the vibrations, and the polarisability is by Clausius and Mossotti's relation. A single permittivity is a mean over directions, and the single index and the reflectance follow from the mean electronic permittivity. The principal indices are listed lowest first, and the birefringence is their spread.", "Tensors have x along a and y in the plane of a and b, and a Born tensor is that of the atom at its site's listed position, with a row for each direction of the field. An element's sites are numbered in the structure's order.", "The remaining notes are on the crystal's structure and ground state.", "The gap of a halide in r²SCAN is typically 25 to 35% too narrow, by our tests."], "caution": "Some of these results are doubtful; see the notes after them.", "values": {"electronic_permittivity": 2.12, "refractive_index": 1.46, "principal_refractive_indices": [1.439, 1.449, 1.479], "birefringence": 0.04, "reflectance_below_the_gap": 0.034, "electronic_polarisability_Å3_per_formula_unit": 10.1, "electronic_permittivity_tensor": [[2.1, 0, 0], [0, 2.07, 0], [0, 0, 2.19]], "born_charges_e": [{"site": "Sr", "mean": 2.44, "tensor": [[2.28, 0, 0], [0, 2.52, 0], [0, 0, 2.51]]}, {"site": "Mg", "mean": 2.13, "tensor": [[2.1, 0, 0], [0, 2.18, 0], [0, 0, 2.1]]}, {"site": "Zn", "mean": 2.23, "tensor": [[2.28, 0, 0], [0, 1.94, 0], [0, 0, 2.48]]}, {"site": "F1", "mean": -1.17, "tensor": [[-0.78, 0, 0], [0, -1.45, 0], [0, 0, -1.29]]}, {"site": "F2", "mean": -1.12, "tensor": [[-0.75, 0, 0], [0, -1.37, 0], [0, 0, -1.25]]}, {"site": "F3", "mean": -1.11, "tensor": [[-1.47, 0, -0.03], [0, -0.73, 0], [-0.06, 0, -1.13]]}]}, "structure": {"cell": {"a": 6.693, "b": 7.032, "c": 6.646}, "sites": [["Sr", "2a", 0, 0, 0], ["Mg", "2d", 0, 0, 0.5], ["Zn", "4l", 0, 0.5, 0.2671], ["F", "4i", 0, 0.3315, 0], ["F", "4j", 0, 0.2967, 0.5], ["F", "8o", 0.2068, 0, 0.2885]], "relaxed_in": "r²SCAN", "starting_structure": "a calculated one from the Alexandria database"}, "ground_state": {"method": "r²SCAN", "program": "dft", "energy_above_hull_meV_per_atom": 78, "magnetic_order": "none"}, "notes_on_the_results": {"notes": ["The structure's stability wasn't tested in HSE06. In r²SCAN a vibration at Γ is imaginary, at 36i cm⁻¹."]}, "run_times": {"this_property": ["HSE06 single point (12 atoms, 16 k-points): 8 s on 16 vCPUs (Intel Xeon).", "HSE06 DFPT permittivity and Born charges with their ground state (12 atoms, 16 k-points, further k-points of its own for the field's response): 43 s on 16 vCPUs (Intel Xeon).", "Together these used 14 vCPU-minutes."]}}